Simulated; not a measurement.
{"formula": "YFeCuGe2", "space_group": "I-4m2", "property": "magnetic moments under pressure", "method": {"name": "r²SCAN, from cells of slightly less and more volume with the shape and atoms relaxed, at 0 K", "program": "dft", "known_error": "In our tests of r²SCAN on three strongly magnetic metals, the net moment's fall with pressure was within 12% of the measured one in two of them, but three times too small in YFe₂, and in 29 crystals whose d ln m/d ln V was 1 or more, another meta-GGA found no magnetic order in half, and typically differed by a factor of two in the rest."}, "notes": ["The remaining notes are on the crystal's structure and ground state.", "r²SCAN puts the magnetic metals Cr, Fe and Co too low in energy beside many of their compounds, so one that has been made can seem unstable, most of all where that element is among its competing phases.", "r²SCAN can give a metal moments that are too large, or that the real one lacks, and can choose the wrong order."], "caution": "The crystal's structure or ground state is in some doubt; see the notes after the results.", "values": {"log_moment_slope_with_log_volume": 0.91, "hydrostatic_bulk_modulus_GPa": 108}, "structure": {"cell": {"a": 4.063, "c": 10.172}, "sites": [["Y", "2a", 0, 0, 0], ["Fe", "2c", 0, 0.5, 0.25], ["Cu", "2d", 0, 0.5, 0.75], ["Ge", "4e", 0, 0, 0.3763]], "relaxed_in": "r²SCAN", "starting_structure": "a calculated one from the Open Quantum Materials Database"}, "ground_state": {"method": "r²SCAN", "program": "dft", "energy_above_hull_meV_per_atom": 32, "magnetic_order": "antiferromagnetic"}, "notes_on_the_results": {"notes": ["With 2% less and more volume (steps of 0.02 in ln V), and the shape and atoms relaxed, in the same magnetic order, the pressure changes by +2.25 and −2.05 GPa, which is a bulk modulus of 108 GPa. Each 1% of volume changes a by 0.34% and c by 0.31%.", "The integral of the spin density's size, which is 0.60 μB per atom, changes by −1.84% when squeezed and by +1.80% when stretched, so d ln m/d ln V is 0.91.", "The remaining notes are on the crystal's structure and ground state.", "In its magnetic order, a distortion strains the crystal by up to 0.3%, which is averaged out in the structure that is given."]}, "run_times": {"this_property": ["r²SCAN relaxation in a fixed cell, 6 runs (10 atoms, 560 k-points, spin-polarised): from 44 s (2 steps) to 1.7 min (3 steps) on 16 vCPUs, summing to 7.8 min."]}}